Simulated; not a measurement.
{"material": "amorphous Hf₆₈Al₂₀Zr₁₂ oxynitride with 28% N", "family": "amorphous high-κ oxides", "design": {"base": "Hf", "second": "Zr", "second_percent": 12, "third": "Al", "third_percent": 20, "fourth": null, "fourth_percent": 0, "nitrogen": 28}, "nominal_atomic_percent": {"Al": 7.5, "Hf": 25.5, "N": 17.5, "O": 45.0, "Zr": 4.5}, "method": "One cell of this glass, which learned potentials quenched from the melt and DFT then relaxed. One cell's values scatter about the glass's. Springs kept the hot anions from pairing. So fast a quench leaves more disorder than a real glass has, and the composition may really crystallise or unmix. VASP then calculated the cells in r²SCAN+rVV10 at one k-point, without spin. A cell counts as relaxed if no force is over 0.15 eV/Å. A learned potential proposes how the ions follow a strain or a field, and directions in which it slides are pinned. That can leave one cell's modulus a fifth too high. The moduli are Voigt's averages, an upper bound. Neighbours are counted within 1.32 times the cation's usual distance to its three nearest anions, and their means are over the cations. The mean bond length averages each kind of bond's median. The formation energy is from the elements' crystals and molecules, whose runs had their own cutoff and k-meshes, with no correction. The electrons' responses are plain r²SCAN's. The spectrum is of independent electrons on a finer mesh, with the empty bands raised by HSE06's shift. Tauc's line is fitted where α is 30,000 to 200,000 per cm, and no gap is given where it ends well below the cells' lowest transitions. The index is at 633 nm, from ε∞ in a finite field, with that spectrum's dispersion.", "check_against_measurements": {"summary": "Against measurements on dense films and bulk glasses of oxides and oxynitrides, this method's mean error, and its root-mean-square error in a change, were: density 1% low and 5% (45 cases); Young's modulus 18% low and 21% (29 cases); index 1% high and 3% (34 cases); dielectric constant κ 3% low and 37% (76 cases); Tauc gap 13% low and 23% (31 cases, and 1 with no value). Over amorphous materials of all sorts, they were 1% high and 2% for 50 bond lengths, and 1% high and 13% for 53 coordination numbers. No formation energy or thermal conductivity was compared.", "properties": {"density": {"bar": "met", "least_change_taken_as_resolved": "12%"}, "Young's modulus": {"bar": "missed, with an error in a change of 21% (23% among films), against a bar of 11% and 64% for predicting no change", "least_change_taken_as_resolved": "26%"}, "refractive index": {"bar": "missed, with an error in a change of 4.1% among films, against a bar of 3.5% and 19% for predicting no change", "least_change_taken_as_resolved": "7%"}, "dielectric constant κ": {"bar": "missed, with an error in a change of 37% (45% among films), against a bar of 15% and 90% for predicting no change", "least_change_taken_as_resolved": "57%"}, "Tauc gap": {"bar": "missed, with an error in a change of 23%, against a bar of 9% and 39% for predicting no change", "least_change_taken_as_resolved": "26%"}, "mean bond length": {"bar": "missed, with an error in a change of 2.7% among films, against a bar of 2% and 22% for predicting no change", "least_change_taken_as_resolved": "4%"}, "mean coordination number": {"bar": "missed, with an error in a change of 13% (15% among films), against a bar of 10% and 69% for predicting no change", "least_change_taken_as_resolved": "17%"}}}, "atoms_in_the_cell": {"Al": 7, "Hf": 25, "N": 17, "O": 45, "Zr": 5}, "density_g_per_cm3": 8.136, "youngs_modulus_gpa": 174.029, "mean_coordination": 5.73, "mean_bond_length_angstrom": 2.093, "formation_energy_ev_per_atom": -3.085, "bulk_modulus_gpa": 153.28, "shear_modulus_gpa": 66.384, "failures": [], "structure_from_the_learned_potential": {"cubic_cell_side_angstrom": 10.749, "positions_angstrom": {"Al": [[9.979, 1.334, 9.232], [8.096, 10.384, 5.052], [10.528, 3.197, 1.012], [5.892, 6.159, 5.025], [10.017, 1.449, 3.358], [9.19, 2.825, 6.704], [8.518, 7.292, 8.925]], "Hf": [[6.131, 8.515, 7.032], [8.048, 3.877, 9.414], [1.01, 0.853, 6.197], [10.699, 5.707, 8.291], [3.791, 2.122, 1.251], [2.761, 7.788, 0.21], [5.278, 7.116, 2.152], [6.37, 8.725, 10.367], [1.614, 0.275, 0.058], [3.441, 8.136, 5.205], [10.732, 4.623, 4.576], [7.446, 4.841, 1.665], [7.172, 2.797, 4.631], [5.404, 3.458, 7.047], [4.803, 5.039, 10.291], [0.512, 8.926, 8.644], [5.672, 10.156, 2.314], [9.182, 9.825, 0.756], [4.781, 0.362, 5.27], [10.546, 6.723, 0.83], [2.396, 4.974, 1.861], [6.876, 0.712, 8.091], [2.073, 10.191, 3.202], [2.905, 3.21, 4.708], [3.246, 5.858, 7.553]], "N": [[3.848, 6.146, 1.118], [4.285, 9.513, 6.519], [4.04, 9.8, 3.712], [10.45, 10.373, 9.886], [9.847, 7.589, 7.701], [0.526, 2.226, 10.305], [5.535, 1.334, 1.725], [5.686, 9.903, 8.895], [0.862, 7.181, 9.832], [3.318, 1.178, 10.142], [7.378, 10.129, 6.688], [0.768, 9.673, 6.754], [8.146, 1.749, 9.516], [5.045, 1.43, 7.468], [4.728, 8.735, 0.911], [7.206, 10.333, 0.675], [3.22, 3.811, 0.219]], "O": [[1.681, 4.735, 8.394], [9.082, 5.765, 9.712], [2.149, 1.124, 1.91], [6.362, 3.681, 0.216], [8.996, 3.737, 5.192], [6.822, 7.46, 8.608], [6.383, 4.528, 5.517], [1.64, 8.528, 4.327], [0.495, 0.424, 4.092], [1.854, 4.885, 3.874], [7.433, 2.408, 6.795], [8.788, 1.258, 4.653], [5.168, 2.408, 4.982], [6.395, 6.287, 0.553], [10.076, 6.554, 4.227], [2.206, 1.41, 7.739], [2.15, 7.253, 6.603], [6.482, 4.522, 8.463], [6.722, 5.879, 3.277], [6.86, 8.468, 2.634], [4.817, 6.779, 6.491], [10.551, 3.051, 2.821], [0.227, 5.634, 6.297], [8.828, 3.583, 0.626], [4.093, 4.07, 8.546], [4.469, 6.824, 4.017], [3.864, 6.677, 9.301], [9.198, 9.032, 4.679], [9.303, 0.909, 1.798], [3.676, 4.332, 6.143], [3.57, 3.444, 2.832], [0.964, 2.951, 5.451], [9.503, 3.989, 7.99], [7.035, 7.498, 5.356], [6.562, 0.113, 4.159], [9.798, 8.401, 1.968], [10.127, 1.485, 7.398], [8.497, 8.269, 10.367], [1.85, 9.421, 1.326], [2.84, 1.113, 5.006], [7.411, 3.081, 2.715], [0.561, 4.774, 0.914], [8.97, 6.007, 1.961], [1.55, 6.926, 1.722], [2.396, 9.452, 9.473]], "Zr": [[7.377, 1.713, 0.924], [0.095, 7.867, 5.754], [8.414, 7.488, 3.534], [3.829, 10.742, 8.385], [2.321, 2.922, 9.254]]}}, "structure_relaxed_by_dft": {"cubic_cell_side_angstrom": 10.737, "positions_angstrom": {"Al": [[9.972, 1.342, 9.216], [8.093, 10.379, 5.044], [10.52, 3.202, 1.005], [5.887, 6.132, 5.016], [10.021, 1.45, 3.362], [9.162, 2.822, 6.683], [8.506, 7.271, 8.924]], "Hf": [[6.117, 8.484, 7.035], [8.039, 3.892, 9.409], [0.997, 0.855, 6.187], [10.673, 5.686, 8.263], [3.808, 2.143, 1.234], [2.738, 7.776, 0.2], [5.27, 7.115, 2.165], [6.377, 8.703, 10.366], [1.618, 0.282, 0.072], [3.43, 8.108, 5.204], [10.705, 4.608, 4.563], [7.433, 4.833, 1.677], [7.141, 2.722, 4.621], [5.394, 3.46, 7.03], [4.809, 5.067, 10.266], [0.484, 8.924, 8.632], [5.664, 10.153, 2.316], [9.192, 9.807, 0.771], [4.777, 0.353, 5.292], [10.514, 6.718, 0.823], [2.388, 4.975, 1.861], [6.869, 0.699, 8.082], [2.095, 10.194, 3.216], [2.899, 3.197, 4.7], [3.236, 5.849, 7.547]], "N": [[3.852, 6.153, 1.12], [4.266, 9.473, 6.529], [4.071, 9.759, 3.733], [10.432, 10.377, 9.882], [9.82, 7.577, 7.684], [0.533, 2.231, 10.291], [5.552, 1.338, 1.696], [5.696, 9.874, 8.868], [0.868, 7.175, 9.813], [3.305, 1.185, 10.131], [7.314, 10.117, 6.644], [0.755, 9.663, 6.744], [8.14, 1.766, 9.497], [5.043, 1.422, 7.464], [4.731, 8.746, 0.918], [7.221, 10.322, 0.67], [3.222, 3.837, 0.204]], "O": [[1.675, 4.738, 8.378], [9.081, 5.753, 9.72], [2.178, 1.131, 1.908], [6.358, 3.702, 0.213], [8.969, 3.722, 5.169], [6.812, 7.439, 8.624], [6.361, 4.497, 5.479], [1.647, 8.529, 4.32], [0.506, 0.421, 4.082], [1.85, 4.872, 3.874], [7.411, 2.388, 6.774], [8.81, 1.256, 4.667], [5.116, 2.402, 4.998], [6.39, 6.306, 0.563], [10.072, 6.544, 4.212], [2.213, 1.404, 7.713], [2.13, 7.243, 6.606], [6.472, 4.531, 8.449], [6.712, 5.885, 3.279], [6.867, 8.486, 2.632], [4.814, 6.752, 6.484], [10.547, 3.049, 2.815], [0.223, 5.618, 6.278], [8.816, 3.573, 0.625], [4.095, 4.081, 8.537], [4.457, 6.787, 4.02], [3.866, 6.696, 9.284], [9.176, 9.022, 4.675], [9.314, 0.895, 1.806], [3.65, 4.324, 6.141], [3.557, 3.431, 2.824], [0.954, 2.94, 5.437], [9.481, 3.98, 7.97], [7.017, 7.483, 5.351], [6.573, 0.218, 4.149], [9.795, 8.386, 1.987], [10.105, 1.486, 7.384], [8.528, 8.241, 10.37], [1.859, 9.416, 1.343], [2.834, 1.08, 4.981], [7.402, 3.077, 2.72], [0.553, 4.777, 0.92], [8.959, 5.986, 1.967], [1.541, 6.924, 1.701], [2.37, 9.454, 9.468]], "Zr": [[7.401, 1.716, 0.918], [0.099, 7.855, 5.741], [8.402, 7.471, 3.54], [3.826, 10.702, 8.393], [2.332, 2.929, 9.228]]}}, "run_times": ["melt and quench on the learned potential PET-MAD-S 1.6 (with VASP's single points, to correct its pressure), 6 runs (99 to 101 atoms): 3,632 to 4,183 s each on 4 vCPUs (Intel Xeon).", "r²SCAN+rVV10 relaxation in VASP, 6 runs (99 to 101 atoms): 488 to 1,072 s each on 16 vCPUs (AMD EPYC).", "r²SCAN response to a field in VASP, 4 runs (99 to 101 atoms): 995 to 2,049 s each on 16 vCPUs (AMD EPYC, Intel Xeon).", "r²SCAN+rVV10 force constants in VASP, 4 runs (99 to 101 atoms): 486 to 702 s each on 16 vCPUs (AMD EPYC, Intel Xeon).", "r²SCAN+rVV10 elastic constants in VASP, 6 runs (99 to 101 atoms): 633 to 1,737 s each on 16 vCPUs (AMD EPYC, Intel Xeon).", "HSE06 levels in VASP, 4 runs (99 to 101 atoms): 155 to 242 s each on 16 vCPUs (AMD EPYC, Intel Xeon).", "r²SCAN optical spectrum in VASP, 4 runs (99 to 101 atoms): 460 to 571 s each on 16 vCPUs (AMD EPYC, Intel Xeon)."]}